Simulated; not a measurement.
{"formula": "LiTlZrCl6", "space_group": "P-31c", "property": "effective masses", "method": {"name": "r²SCAN+rVV10 without spin–orbit coupling or phonons, as the bare bands' conductivity masses, averaged over each edge's carriers at 300 K", "program": "The DFT code and BoltzTraP2 26.3.1", "known_error": "In our tests against HSE06 with spin–orbit coupling, r²SCAN's mean masses were 8% off for the electrons of 12 semiconductors and 13% off for the holes of nine, which were mostly too light."}, "notes": ["A carrier's mass is the harmonic mean over directions.", "The distance to the next band is the least at one k-point, among the states within 0.1 eV of the edge.", "Spin–orbit coupling on its heavy atoms can change the masses markedly.", "The remaining notes are on the crystal's structure and ground state.", "The gap of a halide in r²SCAN+rVV10 is typically 25 to 35% too narrow, by our tests."], "structure": {"cell": {"a": 6.547, "c": 13.529}, "sites": [["Li", "2c", "1/3", "2/3", 0.25], ["Tl", "2b", 0, 0, 0], ["Zr", "2d", "2/3", "1/3", 0.25], ["Cl", "12i", 0.0078, 0.3799, 0.6437]], "relaxed_in": "r²SCAN+rVV10", "starting_structure": "a calculated one from the Alexandria database"}, "values": {"electron_mass_mₑ": 2.0, "electron_masses_by_direction_mₑ": {"in the ab plane": 2.5, "along c": 1.5}, "electron_density_of_states_mass_mₑ": 3.7, "effective_density_of_conduction_states_at_300_K_per_cm3": 1.8e+20, "conduction_bottom_at": "M", "distance_to_the_next_conduction_band_eV": 0.05, "hole_mass_mₑ": 0.84, "hole_masses_by_direction_mₑ": {"in the ab plane": 0.98, "along c": 0.66}, "hole_density_of_states_mass_mₑ": 0.82, "effective_density_of_valence_states_at_300_K_per_cm3": 1.8e+19, "valence_top_at": "Γ", "distance_to_the_next_valence_band_eV": 0.51}, "ground_state": {"method": "r²SCAN+rVV10", "program": "dft", "energy_above_hull_meV_per_atom": 31, "magnetic_order": "none"}, "run_times": {"this_property": ["r²SCAN+rVV10 single point with band energies, 6 runs (18 atoms, 32 k-points): from 14 s (bands at 20 k-points) to 50 s (bands at 320 k-points) on 16 vCPUs (Intel Xeon), summing to 2.6 min.", "BoltzTraP2, band interpolation and Boltzmann transport (18 atoms, 8 bands, 504 irreducible k-points): 12 s on 4 vCPUs (AMD EPYC).", "Together these used 43 vCPU-minutes."]}}